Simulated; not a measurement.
{"material": "amorphous Sb₄₆S₅₄", "nominal_atomic_percent": {"S": 54.0, "Sb": 46.0}, "how_its_cells_were_made": "A learned potential (a NEP) cooled 6 melts of about 100 atoms (starting temperature 1200 K) at 0.7 to 2.1 K/ps, under 0.3 GPa, and another, PET-MAD, annealed them. VASP, in r²SCAN+rVV10 without spin, then relaxed each glass's atoms and volume at 0 K. The melts were cooled under a load, which was chosen to bring six trial glasses near their measured densities. So fast a quench leaves more disorder than a real glass has, and the composition may really crystallise or unmix.", "cells": 6, "density": {"method": "The volume that VASP's r²SCAN+rVV10 gave after the learned potential's quench.", "known_error": "It was about 4% under the measured density in 32 chalcogenide glasses and films.", "g_per_cm3": 4.27}, "thermal_conductivity": {"method": "Calculated by the harmonic theory of Allen and Feldman, in r²SCAN+rVV10 without spin, by our plane-wave PAW DFT code. That relaxed each cell's atoms again at its volume, to 0.003 eV/Å, and found its force constants by perturbation theory, at 300 eV and Γ. They were interpolated to 4×4×4 wavevectors, with the long-ranged forces of the Born charges. Those forces are left out in cell 3, where the filled and empty levels at that k-point, which may be a defect's, lie within 0.5 eV, and the levels there are smeared by 0.05 eV. A mode's diffusivity sums its couplings to the others by the heat flux, and we gave that sum's delta function a Gaussian's standard deviation of 0.44 to 0.45 meV, which is four spacings of the lower half of the modes. The modes have Bose–Einstein statistics, and the structure is frozen at every temperature. Anharmonicity, the long free paths of sound waves, any electrons' heat and a film's interfaces are left out.", "known_error": "It usually reads low, and it failed its check on changes. For about 35 chalcogenide glasses and films at room temperature, it gave a median of about 0.75 of the measured value, and 0.6 to 1.15 for eight in ten. Most bulk selenides read about 0.7, as did Ge₂Sb₂Te₅, the best-measured film, while one laboratory's films and two Te-rich glasses mostly read high. It followed the changes among bulk Ge–Ga–Se glasses, but among like tellurides it did worse than assuming none. Other temperatures are unchecked, and many such glasses soften or crystallise below 600 K.", "numerical_tests": "In tests on about ten chalcogenide cells, another k-point moved the value at 300 K by up to 4%, and the recommended 500 eV by about 1% at most. Leaving out the Born charges' forces lowered it by 2 to 6%. VASP's force constants, with our own sum, gave 7% more in one cell. Twice the atoms moved GeSe₂'s by −1 ± 3%.", "cautions": ["Some of these results are doubtful; see the notes after them."], "at_300_k_w_per_m_k": 0.19, "its_standard_error_over_the_cells": 0.005, "by_cell_at_300_k_w_per_m_k": {"1": 0.173, "2": 0.19, "3": 0.184, "4": 0.2, "5": 0.188, "6": 0.207}, "thermal_diffusivity_at_300_k_mm2_per_s": 0.14, "by_temperature_w_per_m_k": {"100 K": 0.154, "150 K": 0.173, "200 K": 0.182, "250 K": 0.187, "300 K": 0.19, "400 K": 0.194, "500 K": 0.195, "600 K": 0.196}, "notes_on_the_results": {"cautions": ["In cell 4, some interpolated modes away from Γ are imaginary, and are left out."]}}, "minimum_thermal_conductivity": {"method": "Cahill and Pohl's formula, for comparison, with the speeds of sound from Voigt's averages of VASP's r²SCAN+rVV10 elastic constants. For those a learned potential proposed how the ions follow a strain.", "known_error": "It reads high. For about 35 chalcogenides, the value at 300 K was a median 1.3 times the measured one, and 1.1 to 2.1 for eight in ten. Such cells' Young's moduli average about 14% under the measured ones, so the speeds are probably a little low.", "longitudinal_and_transverse_speeds_km_per_s": [2.5, 1.35], "at_300_k_w_per_m_k": 0.31, "at_high_temperature_w_per_m_k": 0.31}, "thermodynamics": {"method": "Our harmonic sums over the same r²SCAN+rVV10 modes of our DFT code, at constant volume.", "known_error": "They weren't checked against measurements. They leave out anharmonicity, expansion, the glass transition and the configurational entropy.", "heat_capacity_j_per_g_k": {"100 K": 0.219, "150 K": 0.268, "200 K": 0.294, "250 K": 0.309, "300 K": 0.318, "400 K": 0.327, "500 K": 0.332, "600 K": 0.334}, "vibrational_entropy_at_300_k_j_per_k_and_mole_of_atoms": 38.6, "zero_point_energy_mev_per_atom": 30.4}, "vibrations": {"method": "Our sums over the same harmonic r²SCAN+rVV10 modes and Allen–Feldman diffusivities of our DFT code, with the cells pooled. A participation ratio is 1 where all atoms share a mode's energy equally.", "known_error": "They weren't checked against measurements. In four cells of various glasses, VASP's wavenumbers agreed within about 5 cm⁻¹ (root mean square). So small a cell describes the lowest band poorly, and overstates a localised mode's participation ratio.", "columns": ["per cent of the modes", "their mean diffusivity in mm²/s", "per cent of the conductivity at 300 K", "their mean participation ratio at Γ", "per cent of the infrared intensity at Γ, by the Born charges of cells 1, 2, 4, 5 and 6"], "by_wavenumber_per_cm": {"0 to 20": [2.1, 0.524, 8.3, 0.34, 0.2], "20 to 40": [7.5, 0.337, 19.3, 0.39, 1.1], "40 to 60": [9.8, 0.239, 17.8, 0.39, 1.5], "60 to 80": [8.9, 0.17, 11.5, 0.37, 2.1], "80 to 100": [8.3, 0.135, 8.5, 0.38, 2.8], "100 to 120": [8.1, 0.106, 6.3, 0.32, 3.5], "120 to 140": [6.8, 0.079, 4.0, 0.26, 4.9], "140 to 160": [6.5, 0.057, 2.7, 0.19, 5.0], "160 to 180": [4.7, 0.045, 1.5, 0.15, 5.7], "180 to 200": [1.7, 0.032, 0.4, 0.07, 2.3], "200 to 220": [1.0, 0.045, 0.3, 0.04, 3.1], "220 to 240": [2.0, 0.058, 0.8, 0.08, 7.2], "240 to 260": [4.3, 0.1, 2.9, 0.14, 17.7], "260 to 280": [5.7, 0.108, 4.1, 0.2, 15.6], "280 to 300": [6.8, 0.106, 4.7, 0.22, 11.8], "300 to 320": [6.8, 0.094, 4.1, 0.2, 8.6], "320 to 340": [5.4, 0.066, 2.2, 0.16, 4.6], "340 to 360": [2.9, 0.031, 0.6, 0.09, 2.0], "360 to 380": [0.5, 0.005, 0.0, 0.03, 0.3], "380 to 400": [0.1, 0.001, 0.0, 0.02, 0.1]}}, "dielectric_response": {"method": "Perturbation theory in r²SCAN+rVV10 by our DFT code, on one shifted k-point, with the ions' part from the harmonic modes at Γ. One soft mode can dominate that part in a cell, so these are medians over cells 1, 2, 4, 5 and 6.", "known_error": "These weren't checked against measurements, and defect levels in a quenched cell's gap can inflate them. In 99 chalcogenide cells the electronic constant was a median 6% above that of a method in VASP, and the static one 9%. In cells 1, 4, 5 and 6, the program warned that the k-points may be too few for this response.", "electronic_dielectric_constant": 9.41, "static_dielectric_constant": 21.2, "mean_born_charges_e": {"S": -2.19, "Sb": 2.58}}, "notes_on_the_results": {"remarks": ["1 of the 6 melts showed Bragg peaks at first, and ended amorphous only when cooled again, faster."]}, "run_times": ["r²SCAN+rVV10 relaxation, perturbation theory with a field and Allen–Feldman sums in our DFT code, 5 runs (100 atoms): 663 to 829 s each on 16 vCPUs (AMD EPYC).", "r²SCAN+rVV10 relaxation, perturbation theory and Allen–Feldman sums in our DFT code (100 atoms): 655 s on 16 vCPUs (AMD EPYC)."]}